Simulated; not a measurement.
{"formula": "Ba5GeBi2", "space_group": "Pnma", "property": "orbital make-up of the electronic states", "method": {"name": "r²SCAN+rVV10, with Löwdin's projections of the states", "program": "our DFT code", "known_error": "In our tests on 61 crystals, our DFT code and VASP agreed within 0.05 eV on a centre and 1 point on a share nine times in ten, but another choice of orbitals often changes a share by 10 to 60% of itself, and typically moves a centre by 0.1 eV, or by 0.3 for an early metal's d and 0.7 for a metal's p."}, "notes": ["Our DFT code projects the states on free atoms' orbitals, made orthogonal by Löwdin's method, and our own script averages over energy, so counts and shares are approximate.", "A shell's centre is the mean energy of the middle 80% of its filled states, over all its element's atoms, and its marks are the means around their 10% and 90% points. Its count includes its share of the bonds, so a formally empty shell has one too.", "Energies are from the valence-band top, and states are counted down to −17 eV. A shell may have gaps between its marks, so its centre is a mean and needn't be a level. Weight in a distant band can pull a mark far out, and the centre too.", "The shares of the highest filled and the lowest empty state are means over any states that are degenerate with them. Those within 0.3 eV can differ, since a flatter band nearby can outweigh that state.", "The rest of the states lies in shells that aren't named, such as most elements' outer s, or in no orbital, as between the atoms. Most metals' empty p shells aren't projected on, so their neighbours' counts and shares take in part of that weight.", "The empty d shell of Ba is projected on for the shares, and not for the counts.", "The d shell of Ba is wide enough to take in part of the neighbours' states, so its weight in the filled states can be too high.", "These states are calculated without spin–orbit coupling, which would split Ba 5p and Bi 6p.", "The remaining notes are on the crystal's structure and ground state.", "Without spin–orbit coupling, the gap in r²SCAN+rVV10 of a compound of Pb, Bi or Po can be far wider than the real one, as it is in PbTe and Bi₂Te₃.", "With spin–orbit coupling a gap in r²SCAN+rVV10 is usually too narrow, so it needn't be nearer the real one than the gap without."], "caution": "The crystal's structure or ground state is in some doubt; see the notes after the results.", "structure": {"cell": {"a": 14.163, "b": 10.52, "c": 8.98}, "sites": [["Ba", "4c", -0.0001, 0.25, 0.0587], ["Ba", "4c", 0.2003, 0.25, 0.6474], ["Ba", "4c", 0.2846, 0.25, 0.1697], ["Ba", "8d", 0.0742, 0.5264, 0.319], ["Ge", "4c", 0.0112, 0.25, 0.4408], ["Bi", "8d", 0.1685, 0.006, 0.9368]], "relaxed_in": "r²SCAN+rVV10", "starting_structure": "a guess, made by putting other elements into another crystal's structure, and relaxing or resizing it with learned potentials"}, "values": {"filled_shells": {"Ba 5p": {"electrons_per_atom": 6.0, "centre_eV": -13.7, "lower_mark_eV": -14.1, "upper_mark_eV": -13.5}, "Ge 4s": {"electrons_per_atom": 1.7, "centre_eV": -6.74, "lower_mark_eV": -7.2, "upper_mark_eV": -6.7}, "Ge 4p": {"electrons_per_atom": 4.3, "centre_eV": -0.51, "lower_mark_eV": -2.2, "upper_mark_eV": -0.2}, "Bi 6s": {"electrons_per_atom": 1.8, "centre_eV": -9.58, "lower_mark_eV": -9.8, "upper_mark_eV": -9.5}, "Bi 6p": {"electrons_per_atom": 4.9, "centre_eV": -1.11, "lower_mark_eV": -1.9, "upper_mark_eV": -0.4}}, "shares_within_0.3_eV_of_the_valence_band_top_percent": {"Ge 4p": 44, "Ba 5d": 30, "Bi 6p": 19, "the rest": 7}, "shares_within_0.3_eV_of_the_conduction_band_bottom_percent": {"Ba 5d": 73, "Ge 4p": 5, "Bi 6p": 3, "Ge 4s": 2, "the rest": 17}, "shares_of_the_highest_filled_state_percent": {"Ge 4p": 57, "Ba 5d": 20, "Bi 6p": 11, "Ge 4s": 1, "the rest": 11}, "shares_of_the_lowest_empty_state_percent": {"Ba 5d": 42, "Ge 4p": 12, "Ge 4s": 9, "Bi 6s": 3, "the rest": 33}}, "ground_state": {"method": "r²SCAN+rVV10", "program": "our DFT code", "energy_above_hull_meV_per_atom": 0, "magnetic_order": "none"}, "notes_on_the_results": {"notes": ["The highest energy at which Ba 5p holds most of the states is −13.38 eV, and the next band begins 3.50 eV above that.", "The remaining notes are on the crystal's structure and ground state.", "The ground state's band edges weren't searched for again with spin–orbit coupling, so its gap with that may be too wide."]}, "run_times": {"this_property": ["Our DFT code, r²SCAN+rVV10 single point with density of states, 2 runs (32 atoms, 36 k-points, 168-point k-mesh for the density of states): 4.6 to 4.7 min each on 16 vCPUs (AMD EPYC).", "Of these, the runs added for the analysis of the shells (methods run: r²SCAN+rVV10) used 74 vCPU-minutes.", "Of these, the runs added for the analysis of the band edges (methods run: r²SCAN+rVV10) used 75 vCPU-minutes.", "A calculation may also rest on runs that weren't added for it."]}}